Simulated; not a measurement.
{"formula": "La2ScSb2", "space_group": "P4/mbm", "property": "Bader charges", "method": {"name": "r²SCAN+rVV10, with Bader's analysis of the density", "program": "our DFT code", "known_error": "In our tests on over 100 crystals, our DFT code's and VASP's mean charges of an element differed by 0.01 e in the median, and by about 0.3 e at most, in perchlorates, where our DFT code's match a calculation with all the electrons."}, "notes": ["A Bader charge is not an oxidation state: in a salt it's usually smaller, and in an alloy it also counts how the atoms share the space.", "Our own script averages the atoms' charges, and gives any maximum of the density on a bond between two like atoms of a non-metal or metalloid to those atoms.", "Electrons between the atoms, as in an electride, count as an atom's unless the density has a maximum there.", "The values leave out spin–orbit coupling."], "caution": "The crystal's structure or ground state is in some doubt; see the notes after the results.", "values": {"mean_charges_e": {"La": 1.3, "Sc": 0.87, "Sb": -1.74}, "mean_basin_volumes_Å3": {"La": 25.1, "Sc": 22.7, "Sb": 38.7}}, "structure": {"cell": {"a": 8.184, "c": 4.484}, "sites": [["La", "4g", 0.1532, 0.6532, 0], ["Sc", "2b", 0, 0, 0.5], ["Sb", "4h", 0.3448, 0.8448, 0.5]], "relaxed_in": "r²SCAN+rVV10", "starting_structure": "a calculated one from the Alexandria database"}, "ground_state": {"method": "r²SCAN+rVV10", "program": "our DFT code", "energy_above_hull_meV_per_atom": 86, "magnetic_order": "ferromagnetic"}, "notes_on_the_results": {"notes": ["The remaining notes are on the crystal's structure and ground state.", "DFT often gives a metal weak moments that the real one lacks, so this one's may not be real."]}, "run_times": {"this_property": ["Our DFT code, r²SCAN+rVV10 single point with Bader charges (10 atoms, 432 k-points, spin-polarised): 52 s on 16 vCPUs (Intel Xeon)."]}}